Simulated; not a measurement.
{"formula": "Li2CaUF8", "space_group": "I-4", "property": "relaxed structure and formation energy", "method": {"name": "r²SCAN+U (U = 1 eV on uranium)", "program": "dft", "known_error": "On oxides and halides of Ce and uranium in our tests, it missed measured formation enthalpies by 0.04 eV per atom on average."}, "notes": ["A learned potential took the relaxation's first steps, and DFT finished it. No distortion of lower symmetry was looked for, except any that an order of spins or orbitals brings, so the crystal may be unstable against one.", "The values with spin–orbit coupling rest on a further run, with no atom moved and the spins started along c. All the others leave it out.", "The hull is built from a list of measured and predicted phases of these elements, in the same method. Most of those were relaxed by a learned potential and then loosely by DFT, which in a few left the potential's cell as it was.", "The energies of the metals with a U, and of O₂, F₂ and Cl₂, each have a shift that is fitted to measured formation enthalpies.", "In our tests on fluorides of Cr and Co, the method favoured the metal's higher valence by about 0.2 eV per metal atom, which bears on the energy above the hull.", "A label such as Li1 counts that element's sites, in the structure's order.", "The formation energy is relative to bcc Li, fcc Ca, uranium's fitted energy and F₂'s fitted energy.", "Our list of phases has no other structure of this formula, so none was compared.", "The moments on uranium are the spins alone, without the orbital moment, which opposes the spin and is usually as large or larger. The real moments on uranium, and their order, may be quite different, or they may vanish.", "Uranium has no stable isotope, so this crystal is radioactive.", "The formation energy isn't corrected for spin–orbit coupling.", "In our tests on UO₂, CeO₂ and CeF₃, the gap in r²SCAN+U was about 1 to 3 eV too narrow (against the measured gaps in Chen and Kaltsoyannis, J. Phys. Chem. C 126, 11426, 2022; Lukens et al., Chemical Science, 2023; and Itoh et al., Journal of Luminescence, 2009).", "With spin–orbit coupling a gap in r²SCAN+U is usually too narrow, so it needn't be nearer the real one than the gap without.", "r²SCAN+U can choose the wrong magnetic order, or give one to a crystal that really has none."], "caution": "Some of these results are doubtful; see the notes after them.", "values": {"formation_energy_eV_per_atom": -3.817, "energy_above_hull_meV_per_atom": 4, "band_gap_eV": 1.85, "gap_is_direct": true, "least_direct_gap_eV": 1.85, "density_g_per_cm3": 4.93, "volume_Å3_per_atom": 12.46, "magnetic_order": "ferromagnetic", "kind_of_order_is_decided_in_this_method": false, "net_moment_μB_per_formula_unit": 2.0, "band_gap_with_spin_orbit_eV": 1.69, "dimensions_of_bonding": 3, "is_polar": false, "nearest_neighbours_Å": {"Li–F": 1.89, "U–F": 2.26, "Ca–F": 2.33}, "neighbours": {"Li1": "4 F at 1.90 Å [LiF₄ tetrahedron, angles 104 to 121°]", "Li2": "4 F at 1.89 Å [LiF₄ tetrahedron, angles 102 to 126°]", "Ca": "8 F (4 at 2.33 and 4 at 2.38 Å) [CaF₈ triangular dodecahedron]", "U": "8 F (4 at 2.26 and 4 at 2.32 Å) [UF₈ triangular dodecahedron]", "F1": "1 Li at 1.90 Å, 1 U at 2.32 Å and 1 Ca at 2.33 Å", "F2": "1 Li at 1.89 Å, 1 U at 2.26 Å and 1 Ca at 2.38 Å"}, "shortest_distances_of_other_pairs_Å": {"Li–Ca": 3.69, "Li–U": 3.69, "Li–Li": 3.79, "Ca–U": 3.79}, "lowest_mixture_of_other_formulas": [{"formula": "CaUF6", "space_group": "Pmn2_1", "share_of_atoms": 0.667, "formation_energy_eV_per_atom": -4.14, "structure_is_from": "our own calculations"}, {"formula": "LiF", "space_group": "Fm-3m", "share_of_atoms": 0.333, "formation_energy_eV_per_atom": -3.182, "structure_is_from": "the Materials Project"}], "energy_above_that_mixture_meV_per_atom": 4}, "structure": {"cell": {"a": 5.215, "c": 10.992}, "sites": [["Li", "2a", 0, 0, 0], ["Li", "2c", 0, 0.5, 0.25], ["Ca", "2b", 0, 0, 0.5], ["U", "2d", 0, 0.5, 0.75], ["F", "8g", 0.1591, 0.2744, 0.9156], ["F", "8g", 0.1645, 0.778, 0.3274]], "relaxed_in": "r²SCAN+U (U = 1 eV on uranium)", "before_relaxation": {"source": "a calculated one, made by putting other elements into a structure from the Materials Project or the Crystallography Open Database and relaxing it with the learned potential PET-OMat", "space_group": "I-4", "cell": {"a": 5.298, "c": 11.033}, "sites": [["Li", "2a", 0, 0, 0], ["Li", "2c", 0, 0.5, 0.25], ["Ca", "2b", 0, 0, 0.5], ["U", "2d", 0, 0.5, 0.75], ["F", "8g", 0.1574, 0.2771, 0.9152], ["F", "8g", 0.1683, 0.7781, 0.3274]]}}, "notes_on_the_results": {"notes": ["The lowest orders that were compared lie within 1 meV per magnetic atom of each other, so in this method the crystal would order only below about 10 K, if at all, unless other pairs of spins couple more strongly.", "Through its 4 F, each Li shares corners with 4 Ca and 4 U. Through its 8 F, Ca shares edges with 4 U, and corners with 8 Li. Through its 8 F, U shares edges with 4 Ca, and corners with 8 Li.", "The relaxed crystal is itself among the listed phases, one from Alexandria.", "The magnetic order is undecided, since the lowest states are too close to rank with confidence.", "An order of the f orbitals strains the crystal by up to 0.5% and shifts atoms by up to 0.04 Å, which is averaged out in the structure that is given. Before that averaging, U has 8 F at 2.25 to 2.33 Å.", "Occupations of the f shells' natural orbitals, out of 1 for each spin, with U = 1 eV on uranium: U, majority 1.00, 0.99, 0.09, 0.06 × 2, 0.05, 0.04 and minority 0.08, 0.05 × 2, 0.04 × 3, 0.03. These 5f orbitals are found without spin–orbit coupling, which would mix them, so the real states are combinations of them.", "The electrons with a U may settle in several states, and this is the lowest that a search found in this cell. The orbitals with a U have less symmetry than the starting structure, and the atoms were free to follow.", "The band gap is direct, at the zone-boundary point k = (0.5, 0, 0.5). Both edges of the gap belong to the majority spin. The valence bands are as high at the zone-boundary point k = (0, 0, 1), to within 0.01 eV. Here k is in the reciprocal axes of the conventional cell."]}, "run_times": {"relaxation_and_ground_state": ["The learned potential PET-OMat, first guess at the structure, which DFT may not use (12 atoms): 7 s on 4 vCPUs (AMD EPYC).", "r²SCAN+U single point, 18 runs: from 10 s (12 atoms, 48 k-points, light settings) to 2.9 min (12 atoms, 72 k-points, spin-polarised) on 4 vCPUs (Intel Xeon), summing to 17 min.", "r²SCAN+U single point (24 atoms, 144 k-points, spin-polarised): 2.1 min on 16 vCPUs (AMD EPYC).", "r²SCAN+U search for the lowest filling of the orbitals, 3 runs (12 atoms, spin-polarised, light settings): from 29 s to 2.6 min (both of those: 3×3×3 k-mesh) on 4 vCPUs (Intel Xeon), summing to 5.1 min.", "r²SCAN+U relaxation, 2 runs (12 atoms, spin-polarised, 10 steps): 5.3 min (72 k-points) and 5.5 min (75 k-points) on 4 vCPUs (AMD EPYC 9R45).", "r²SCAN+U relaxation, 3 runs (12 atoms, spin-polarised): from 1.7 min (288 k-points, 2 steps) to 2.2 min (72 k-points, 15 steps) on 16 vCPUs (AMD EPYC), summing to 5.7 min.", "r²SCAN+U single point with band energies, 2 runs (12 atoms, 288 k-points, spin-polarised): 8 s (bands at 84 k-points) and 10 s (bands at 247 k-points) on one H100 GPU.", "r²SCAN+U single point with band energies (12 atoms, 48 k-points, bands at 20 k-points, spin-polarised): 81 s on 4 vCPUs (Intel Xeon).", "r²SCAN+U+SOC single point with band energies, 2 runs (12 atoms, 48 k-points): 2.3 min (bands at 20 k-points) and 4.5 min (with a search for the band edges over many further k-points) on 16 vCPUs (Intel Xeon).", "Together these used 6.2 vCPU-hours and 18 s of an H100."]}}